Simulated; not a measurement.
{"formula": "Ca2Sn", "space_group": "Pnma", "property": "infrared spectrum", "method": {"name": "r²SCAN, from the harmonic vibrations at Γ and the Born charges", "program": "dft", "known_error": "In our tests of r²SCAN on 200 measured infrared and Raman lines of 41 crystals, half of the frequencies were within 1.6% and nine in ten within 7%, soft ones worst, but no intensity was compared with a measurement."}, "notes": ["By symmetry, the optical modes are 6Ag + 3B1g + 6B2g + 3B3g, seen in Raman spectra alone; 5B1u + 2B2u + 5B3u, seen in infrared spectra alone; and 3Au, seen in neither.", "The lines are at their harmonic, transverse frequencies. Stability away from Γ wasn't calculated. Intensities are areas, averaged over directions and for a mole of the formula as it's written. A relative one has the largest as 100, and is null where symmetry forbids the line. Brackets give the direction of the field that is absorbed. Only the main shares of the kinetic energy are given.", "The remaining notes are on the crystal's structure and ground state.", "The ground state's two gaps alone don't show whether spin–orbit coupling has inverted the bands."], "caution": "Some of these results are doubtful; see the notes after them.", "structure": {"cell": {"a": 7.926, "b": 5.067, "c": 9.532}, "sites": [["Ca", "4c", 0.0216, 0.25, 0.1839], ["Ca", "4c", 0.1574, 0.25, 0.5715], ["Sn", "4c", 0.2508, 0.25, 0.8921]], "relaxed_in": "r²SCAN", "starting_structure": "a calculated one from the Materials Project"}, "values": {"infrared_active_lines": 12, "strongest_line_cm-1": 128, "its_intensity_km_per_mol": 271, "total_intensity_km_per_mol": 919, "highest_polar_longitudinal_frequency_cm-1": 206, "lines": [{"frequency_cm-1": 59, "symmetry": "Au", "relative_intensity": null, "raman_active": false, "kinetic_energy": "Sn 79%, Ca 21%"}, {"frequency_cm-1": 67, "symmetry": "B1u (∥ c)", "relative_intensity": 4, "raman_active": false, "kinetic_energy": "Sn 71%, Ca 29%"}, {"frequency_cm-1": 69, "symmetry": "Ag", "relative_intensity": null, "raman_active": true, "kinetic_energy": "Sn 77%, Ca 23%"}, {"frequency_cm-1": 80, "symmetry": "B3g", "relative_intensity": null, "raman_active": true, "kinetic_energy": "Sn 87%"}, {"frequency_cm-1": 85, "symmetry": "B1g", "relative_intensity": null, "raman_active": true, "kinetic_energy": "Sn 82%, Ca 18%"}, {"frequency_cm-1": 86, "symmetry": "Ag", "relative_intensity": null, "raman_active": true, "kinetic_energy": "Sn 90%"}, {"frequency_cm-1": 87, "symmetry": "B3u (∥ a)", "relative_intensity": 18, "raman_active": false, "kinetic_energy": "Sn 52%, Ca 48%"}, {"frequency_cm-1": 92, "symmetry": "B2g", "relative_intensity": null, "raman_active": true, "kinetic_energy": "Sn 92%"}, {"frequency_cm-1": 106, "symmetry": "Ag", "relative_intensity": null, "raman_active": true, "kinetic_energy": "Ca 97%"}, {"frequency_cm-1": 111, "symmetry": "B2g", "relative_intensity": null, "raman_active": true, "kinetic_energy": "Sn 90%"}, {"frequency_cm-1": 113, "symmetry": "B1g", "relative_intensity": null, "raman_active": true, "kinetic_energy": "Ca 89%"}, {"frequency_cm-1": 121, "symmetry": "B1u (∥ c)", "relative_intensity": 28, "raman_active": false, "kinetic_energy": "Ca 68%, Sn 32%"}, {"frequency_cm-1": 123, "symmetry": "Au", "relative_intensity": null, "raman_active": false, "kinetic_energy": "Ca 94%"}, {"frequency_cm-1": 123, "symmetry": "B3u (∥ a)", "relative_intensity": 81, "raman_active": false, "kinetic_energy": "Ca 58%, Sn 42%"}, {"frequency_cm-1": 126, "symmetry": "Ag", "relative_intensity": null, "raman_active": true, "kinetic_energy": "Ca 89%"}, {"frequency_cm-1": 128, "symmetry": "B3g", "relative_intensity": null, "raman_active": true, "kinetic_energy": "Ca 97%"}, {"frequency_cm-1": 128, "symmetry": "B2g", "relative_intensity": null, "raman_active": true, "kinetic_energy": "Ca 97%"}, {"frequency_cm-1": 128, "symmetry": "B2u (∥ b)", "relative_intensity": 100, "raman_active": false, "kinetic_energy": "Ca 70%, Sn 30%"}, {"frequency_cm-1": 130, "symmetry": "B3u (∥ a)", "relative_intensity": 4, "raman_active": false, "kinetic_energy": "Ca 69%, Sn 31%"}, {"frequency_cm-1": 137, "symmetry": "B1u (∥ c)", "relative_intensity": 63, "raman_active": false, "kinetic_energy": "Ca 75%, Sn 25%"}, {"frequency_cm-1": 149, "symmetry": "B2g", "relative_intensity": null, "raman_active": true, "kinetic_energy": "Ca 93%"}, {"frequency_cm-1": 156, "symmetry": "B2g", "relative_intensity": null, "raman_active": true, "kinetic_energy": "Ca 95%"}, {"frequency_cm-1": 158, "symmetry": "B3u (∥ a)", "relative_intensity": 4, "raman_active": false, "kinetic_energy": "Ca 85%"}, {"frequency_cm-1": 178, "symmetry": "Ag", "relative_intensity": null, "raman_active": true, "kinetic_energy": "Ca 99%"}, {"frequency_cm-1": 186, "symmetry": "Au", "relative_intensity": null, "raman_active": false, "kinetic_energy": "Ca 85%"}, {"frequency_cm-1": 189, "symmetry": "B2u (∥ b)", "relative_intensity": 15, "raman_active": false, "kinetic_energy": "Ca 89%"}, {"frequency_cm-1": 191, "symmetry": "Ag", "relative_intensity": null, "raman_active": true, "kinetic_energy": "Ca 83%, Sn 17%"}, {"frequency_cm-1": 193, "symmetry": "B1u (∥ c)", "relative_intensity": 0, "raman_active": false, "kinetic_energy": "Ca 100%"}, {"frequency_cm-1": 193, "symmetry": "B3u (∥ a)", "relative_intensity": 0, "raman_active": false, "kinetic_energy": "Ca 99%"}, {"frequency_cm-1": 194, "symmetry": "B3g", "relative_intensity": null, "raman_active": true, "kinetic_energy": "Ca 90%"}, {"frequency_cm-1": 197, "symmetry": "B1u (∥ c)", "relative_intensity": 21, "raman_active": false, "kinetic_energy": "Ca 88%"}, {"frequency_cm-1": 207, "symmetry": "B1g", "relative_intensity": null, "raman_active": true, "kinetic_energy": "Ca 93%"}, {"frequency_cm-1": 215, "symmetry": "B2g", "relative_intensity": null, "raman_active": true, "kinetic_energy": "Ca 97%"}]}, "ground_state": {"method": "r²SCAN", "program": "dft", "energy_above_hull_meV_per_atom": 0, "magnetic_order": "none"}, "notes_on_the_results": {"notes": ["The second strongest line, at 123 cm⁻¹, is 81% as strong as the strongest, so a small error could make them change places.", "The Born charges, as means over directions and each element's atoms, are 1.93 for Ca and −3.85 for Sn.", "Spin–orbit coupling may invert the bands, and these values, which leave it out, could then be far off.", "The remaining notes are on the crystal's structure and ground state.", "In r²SCAN, a gap as narrow as this crystal's is often half the real one, or less."]}, "run_times": {"this_property": ["r²SCAN DFPT Γ-point phonons, permittivity and Born charges with their ground state (12 atoms, 108 k-points, 108-point k-mesh for the density and further k-points of its own for the field's response): 2.1 min on 16 vCPUs (AMD EPYC)."]}}